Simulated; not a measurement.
{"material": "amorphous Ho₀.₇Mg₀.₃O₁.₃₅ on Si₃Ge", "family": "amorphous insulators on silicon, germanium and other cubic channels", "design": {"channel": "Si3Ge", "host": "Ho", "guest": "Mg", "share": 0.3, "nitrogen": 0}, "what": "one cell of amorphous Ho₀.₇Mg₀.₃O₁.₃₅", "formula": "Ho30Mg13O58", "method": "Quenched from the melt with the learned potential PET-MAD, which also gave the vibrations, and relaxed with its cell in r²SCAN (our DFT code). The gap with vibrations is from one snapshot, so its difference from the gap at rest is noisy. A gap is at Γ. It passes over one filled level for every 20 anions, and up to as many empty ones that are spread over fewer than ten atoms. The optical permittivity is from r²SCAN in VASP.", "check_against_measurements": {"summary": "This method failed its check, against internal photoemission from one group on 12 channels and photoemission from seven groups on silicon. Between channels, a change in the insulator's conduction edge over the channel's valence edge was 0.68 eV off (root mean square), where 0.5 was allowed and predicting no change gives 0.70. A change of insulator was 0.69 eV off for electrons, against 0.64, and 0.87 for holes, against 0.92. Without silica, both were about twice as far off as predicting no change. Against internal photoemission, the conduction edges of insulators other than silica lay 0.5 eV too low on silicon, on average, and 0.5 eV too high on germanium. Barriers for holes were 0.7 eV too high on average, and Al₂O₃'s and HfO₂'s on silicon 0.9 to 2.3 eV too high. Nine of the alloy channels weren't compared, SiGe among them. The channel's gap, which the barrier for electrons subtracts, is unchecked, as are the density, the permittivity and the bonds.", "properties": {}}, "known_limit": "Where our DFT code holds a lanthanide's 4f shell in the core, it uses pslibrary's PAW files with an added f projector. That projector was set by agreement with VASP, so a repeat in VASP isn't wholly independent.", "caveats": ["The learned potential treated Ho as Y. DFT has Ho with its 4f shell in the core, so the edges leave out any 4f levels.", "By our own rule, a cell is partly crystallised if its cations' strongest Bragg peak is over half a perfect crystal's. Glassy ones have 0.15 to 0.4 of it, and some lie between.", "The hybrid's gaps of these glasses can miss those of real films by about 2 eV either way. Silica's is 9.9 eV against a measured 8.9 (Afanas'ev and Stesmans, 2000)."], "quench_ps": 13.8, "partly_crystallised": false, "density_g_cm3": 7.035, "optical_permittivity_zz": 3.479, "gap_ev": {"r2scan": 3.513, "hse06": 4.486, "dielectric_dependent_pbe0": 5.547, "dielectric_dependent_pbe0_with_vibrations": 5.389}, "cations": {"Ho": {"anions_around": 5.933, "median_bond_angstrom": 2.261}, "Mg": {"anions_around": 4.385, "median_bond_angstrom": 1.991}}, "largest_force_left_ev_angstrom": 0.034, "structure_from_learned_potential": {"lattice_angstrom": [[11.413, 0.0, 0.0], [0.0, 11.413, 0.0], [0.0, 0.0, 11.413]], "sites_fractional": [["O", 0.7922, 0.4248, 0.422], ["O", 0.2578, 0.556, 0.6069], ["O", 0.8987, 0.2359, 0.1392], ["O", 0.8822, 0.9861, 0.2827], ["Ho", 0.1194, 0.1922, 0.5083], ["O", 0.3712, 0.7077, 0.1409], ["O", 0.0533, 0.7958, 0.8252], ["O", 0.1886, 0.7929, 0.5982], ["O", 0.0593, 0.4818, 0.4553], ["Ho", 0.3721, 0.7317, 0.6277], ["Ho", 0.9007, 0.731, 0.74], ["O", 0.7278, 0.0941, 0.7873], ["O", 0.1457, 0.3, 0.2113], ["Ho", 0.1696, 0.6485, 0.457], ["O", 0.3446, 0.7128, 0.4344], ["O", 0.2946, 0.6172, 0.8929], ["Ho", 0.5446, 0.9806, 0.4357], ["O", 0.6857, 0.5297, 0.1524], ["Mg", 0.7859, 0.9729, 0.6622], ["O", 0.0775, 0.5176, 0.9916], ["Ho", 0.2996, 0.0729, 0.963], ["Mg", 0.1099, 0.4571, 0.6267], ["Mg", 0.106, 0.4407, 0.2953], ["Ho", 0.4136, 0.752, 0.9508], ["O", 0.5298, 0.1282, 0.5756], ["Ho", 0.602, 0.2373, 0.7257], ["Ho", 0.5685, 0.1423, 0.1722], ["Mg", 0.2881, 0.2947, 0.1125], ["O", 0.2866, 0.8876, 0.9964], ["O", 0.7998, 0.741, 0.1427], ["Mg", 0.1016, 0.909, 0.6941], ["O", 0.505, 0.3538, 0.8458], ["O", 0.0055, 0.5647, 0.718], ["Ho", 0.2401, 0.9172, 0.4522], ["Ho", 0.5185, 0.2749, 0.4349], ["O", 0.9358, 0.8859, 0.62], ["Ho", 0.4289, 0.5992, 0.3076], ["Ho", 0.034, 0.3422, 0.0527], ["Ho", 0.1177, 0.2442, 0.793], ["Mg", 0.873, 0.3118, 0.528], ["O", 0.0987, 0.8154, 0.3617], ["Ho", 0.9396, 0.6285, 0.0749], ["O", 0.7341, 0.8419, 0.7698], ["O", 0.5354, 0.4597, 0.3828], ["Ho", 0.8087, 0.1645, 0.9692], ["Ho", 0.3715, 0.4366, 0.7165], ["Ho", 0.0712, 0.9153, 0.9681], ["Ho", 0.6031, 0.9579, 0.8684], ["O", 0.0108, 0.3083, 0.6362], ["O", 0.4486, 0.0789, 0.8317], ["O", 0.5676, 0.727, 0.3071], ["O", 0.9366, 0.2982, 0.8883], ["O", 0.4832, 0.812, 0.7825], ["O", 0.0831, 0.7501, 0.0824], ["O", 0.3803, 0.4363, 0.1113], ["O", 0.1574, 0.0158, 0.1321], ["O", 0.1544, 0.0418, 0.831], ["O", 0.3848, 0.1567, 0.1141], ["O", 0.8399, 0.6878, 0.3944], ["O", 0.5137, 0.3614, 0.6042], ["Ho", 0.6476, 0.4918, 0.5485], ["Ho", 0.5466, 0.4305, 0.0149], ["O", 0.5089, 0.5952, 0.6519], ["O", 0.9074, 0.006, 0.0192], ["Ho", 0.2191, 0.8312, 0.1869], ["O", 0.4436, 0.1347, 0.3425], ["Mg", 0.683, 0.6675, 0.0356], ["Mg", 0.9112, 0.5372, 0.3898], ["Mg", 0.1388, 0.5807, 0.831], ["O", 0.6629, 0.054, 0.0267], ["O", 0.362, 0.9194, 0.2847], ["Mg", 0.3079, 0.0809, 0.2512], ["O", 0.7378, 0.9802, 0.494], ["O", 0.7649, 0.5903, 0.6714], ["O", 0.8221, 0.6147, 0.9116], ["O", 0.5879, 0.8271, 0.0325], ["O", 0.5593, 0.6039, 0.9363], ["O", 0.9491, 0.4828, 0.2156], ["O", 0.6756, 0.2168, 0.3266], ["Ho", 0.91, 0.8567, 0.4272], ["Ho", 0.766, 0.9246, 0.1333], ["O", 0.6659, 0.2884, 0.0747], ["O", 0.1868, 0.417, 0.7837], ["Mg", 0.7929, 0.0998, 0.3814], ["O", 0.217, 0.5692, 0.2744], ["Ho", 0.8673, 0.4501, 0.7753], ["O", 0.171, 0.0343, 0.5924], ["Ho", 0.7695, 0.3675, 0.2281], ["Ho", 0.3595, 0.0784, 0.6623], ["Mg", 0.7169, 0.6614, 0.2753], ["Ho", 0.6279, 0.6756, 0.7751], ["O", 0.7527, 0.3435, 0.6568], ["O", 0.268, 0.2492, 0.6367], ["O", 0.189, 0.2476, 0.9765], ["O", 0.4052, 0.9208, 0.5558], ["Ho", 0.2462, 0.5681, 0.0759], ["O", 0.176, 0.0886, 0.3603], ["O", 0.6162, 0.9718, 0.2512], ["Mg", 0.5027, 0.8408, 0.1989], ["Ho", 0.0245, 0.112, 0.2344], ["O", 0.9391, 0.1878, 0.422]]}, "structure_after_r2scan": {"lattice_angstrom": [[11.16, 0.313, 0.123], [0.313, 11.54, -0.009], [0.123, -0.009, 11.358]], "sites_fractional": [["O", 0.7944, 0.428, 0.4239], ["O", 0.2645, 0.5604, 0.6097], ["O", 0.8957, 0.241, 0.1433], ["O", 0.8803, 0.9881, 0.2818], ["Ho", 0.112, 0.1837, 0.5089], ["O", 0.3709, 0.7074, 0.1366], ["O", 0.0462, 0.8047, 0.8228], ["O", 0.188, 0.7907, 0.5936], ["O", 0.0702, 0.4825, 0.4553], ["Ho", 0.3742, 0.7345, 0.6224], ["Ho", 0.9034, 0.7242, 0.7422], ["O", 0.7271, 0.0913, 0.7884], ["O", 0.1509, 0.2978, 0.2107], ["Ho", 0.1743, 0.6476, 0.4572], ["O", 0.3491, 0.7102, 0.4314], ["O", 0.305, 0.6069, 0.8875], ["Ho", 0.5405, 0.9887, 0.4351], ["O", 0.6838, 0.5315, 0.1543], ["Mg", 0.7809, 0.9685, 0.6613], ["O", 0.0868, 0.5132, 0.9949], ["Ho", 0.297, 0.072, 0.9663], ["Mg", 0.1246, 0.4522, 0.6225], ["Mg", 0.1166, 0.4408, 0.2942], ["Ho", 0.4126, 0.7497, 0.9464], ["O", 0.5185, 0.129, 0.5771], ["Ho", 0.5941, 0.2319, 0.7264], ["Ho", 0.5667, 0.1467, 0.1775], ["Mg", 0.2933, 0.2961, 0.1039], ["O", 0.2814, 0.8863, 0.9903], ["O", 0.7983, 0.745, 0.1414], ["Mg", 0.09, 0.9033, 0.6853], ["O", 0.5171, 0.3565, 0.8535], ["O", 0.0123, 0.5603, 0.7208], ["Ho", 0.2381, 0.9135, 0.4484], ["Ho", 0.4985, 0.278, 0.443], ["O", 0.9305, 0.8742, 0.6133], ["Ho", 0.4376, 0.6004, 0.3013], ["Ho", 0.0314, 0.3447, 0.0587], ["Ho", 0.121, 0.246, 0.7936], ["Mg", 0.8661, 0.309, 0.5286], ["O", 0.1012, 0.8151, 0.3584], ["Ho", 0.9453, 0.6316, 0.0732], ["O", 0.7314, 0.8414, 0.769], ["O", 0.5358, 0.4555, 0.3857], ["Ho", 0.8062, 0.169, 0.9729], ["Ho", 0.3851, 0.4622, 0.7384], ["Ho", 0.0774, 0.9174, 0.9625], ["Ho", 0.6015, 0.9598, 0.8727], ["O", 0.0033, 0.3191, 0.6402], ["O", 0.4457, 0.0815, 0.8312], ["O", 0.5684, 0.7275, 0.3033], ["O", 0.9363, 0.3018, 0.8924], ["O", 0.479, 0.8155, 0.78], ["O", 0.0892, 0.748, 0.0787], ["O", 0.3837, 0.4346, 0.1076], ["O", 0.1572, 0.0183, 0.129], ["O", 0.1598, 0.0476, 0.8301], ["O", 0.3862, 0.1517, 0.1121], ["O", 0.8474, 0.6893, 0.3919], ["O", 0.5046, 0.3642, 0.6119], ["Ho", 0.6423, 0.4841, 0.5537], ["Ho", 0.5543, 0.4356, 0.0179], ["O", 0.5126, 0.5976, 0.659], ["O", 0.9125, 0.0141, 0.0245], ["Ho", 0.2179, 0.8364, 0.1847], ["O", 0.4358, 0.1386, 0.3443], ["Mg", 0.684, 0.671, 0.0353], ["Mg", 0.9148, 0.5348, 0.3934], ["Mg", 0.1443, 0.5656, 0.8332], ["O", 0.6642, 0.056, 0.0282], ["O", 0.3599, 0.9208, 0.2806], ["Mg", 0.3036, 0.0841, 0.2508], ["O", 0.7332, 0.979, 0.4933], ["O", 0.768, 0.5828, 0.6683], ["O", 0.828, 0.6275, 0.9121], ["O", 0.581, 0.8306, 0.0266], ["O", 0.5653, 0.6051, 0.9339], ["O", 0.9523, 0.4854, 0.2142], ["O", 0.6655, 0.2208, 0.3359], ["Ho", 0.9079, 0.8552, 0.4234], ["Ho", 0.7719, 0.9287, 0.1335], ["O", 0.6639, 0.2883, 0.0846], ["O", 0.2018, 0.4085, 0.7789], ["Mg", 0.7865, 0.1008, 0.3872], ["O", 0.2258, 0.5664, 0.275], ["Ho", 0.8737, 0.4408, 0.7618], ["O", 0.1585, 0.0261, 0.5906], ["Ho", 0.7612, 0.3689, 0.2378], ["Ho", 0.3489, 0.0679, 0.6663], ["Mg", 0.7243, 0.6634, 0.2748], ["Ho", 0.6334, 0.6796, 0.7745], ["O", 0.7448, 0.3388, 0.6567], ["O", 0.2545, 0.2309, 0.6256], ["O", 0.1891, 0.2472, 0.9749], ["O", 0.4039, 0.9187, 0.5509], ["Ho", 0.2485, 0.5731, 0.0792], ["O", 0.1672, 0.0823, 0.3595], ["O", 0.6165, 0.9744, 0.2506], ["Mg", 0.5061, 0.8454, 0.1975], ["Ho", 0.0176, 0.1109, 0.2335], ["O", 0.9302, 0.1843, 0.4256]]}, "run_times": ["r²SCAN and HSE06 on the channel's crystal in our DFT code (8 atoms): 120 s on 16 vCPUs (Intel Xeon).", "melt, quench and vibrations of the glass with PET-MAD, 6 runs (101 atoms): 1,040 to 2,885 s each on 4 vCPUs (AMD EPYC, Intel Xeon).", "r²SCAN relaxation of the glass in our DFT code, 6 runs (101 atoms): 132 to 506 s each on 16 vCPUs (AMD EPYC, Intel Xeon).", "levels of the glass in our DFT code, once with HSE06 and twice with dielectric-dependent PBE0, 6 runs (101 atoms): 210 to 585 s each on 16 vCPUs (AMD EPYC, Intel Xeon).", "melt and quench of the insulator on the channel with PET-MAD, 10 runs (224 atoms): 573 to 1,198 s each on 16 vCPUs (AMD EPYC, Intel Xeon).", "r²SCAN relaxation of the stack in our DFT code, 10 runs (224 atoms): 198 to 534 s each on 16 vCPUs (AMD EPYC, Intel Xeon)."]}